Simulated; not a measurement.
{"formula": "DyRh3B", "space_group": "Pm-3m", "property": "orbital make-up of the electronic states", "method": {"name": "r²SCAN, with Löwdin's projections of the states", "program": "our DFT code", "known_error": "In our tests on 61 crystals, our DFT code and VASP agreed within 0.05 eV on a centre and 1 point on a share nine times in ten, but another choice of orbitals often changes a share by 10 to 60% of itself, and typically moves a centre by 0.1 eV, or by 0.3 for an early metal's d and 0.7 for a metal's p."}, "notes": ["Our DFT code projects the states on free atoms' orbitals, made orthogonal by Löwdin's method, and our own script averages over energy, so counts and shares are approximate.", "A shell's centre is the mean energy of the middle 80% of its filled states, over all its element's atoms, and its marks are the means around their 10% and 90% points. Its count includes its share of the bonds, so a formally empty shell has one too.", "Energies are from the Fermi level, and states are counted down to −12 eV, or −17 for Dy 5d and B 2p. A shell may have gaps between its marks, so its centre is a mean and needn't be a level. Weight in a distant band can pull a mark far out, and the centre too.", "Densities of states are of both spins, and are converged to about 5%, except beside narrow peaks and in dips. Those at the Fermi level are averaged over about 0.1 eV, so beside a steep edge they take in its tail.", "The rest of the states lies in shells that aren't named, such as most elements' outer s, or in no orbital, as between the atoms. Most metals' empty p shells aren't projected on, so their neighbours' counts and shares take in part of that weight.", "The d shell of Dy is wide enough to take in part of the neighbours' states, so its weight in the filled states and at the Fermi level can be too high.", "The remaining notes are on the crystal's structure and ground state.", "Dy is calculated as trivalent, with its 4f electrons held in the core, so their moment and levels are left out. Its PAW file is pslibrary's, regenerated with an added f projector that was set by agreement with VASP."], "caution": "The crystal's structure or ground state is in some doubt; see the notes after the results.", "values": {"filled_shells": {"Dy 5d": {"electrons_per_atom": 2.0, "centre_eV": -2.68, "lower_mark_eV": -4.8, "upper_mark_eV": -0.9}, "Rh 4d": {"electrons_per_atom": 8.3, "centre_eV": -2.57, "lower_mark_eV": -4.9, "upper_mark_eV": -0.9}, "B 2p": {"electrons_per_atom": 2.4, "centre_eV": -4.37, "lower_mark_eV": -6.1, "upper_mark_eV": -1.3}}, "states_at_the_fermi_level_per_eV_per_atom": 0.61, "mean_states_per_eV_per_atom_in_ranges_from_the_fermi_level": {"−1.5 to 0 eV": 1.01, "−0.3 to 0 eV": 0.61, "0 to 0.3 eV": 0.49, "0 to 1.5 eV": 0.17}, "shares_at_the_fermi_level_percent": {"Rh 4d": 93, "Dy 5d": 2, "B 2p": 1, "the rest": 4}, "states_at_the_fermi_level_per_eV_per_atom_of_its_element": {"Dy 5d": 0.061, "Rh 4d": 0.96, "B 2p": 0.023}}, "structure": {"cell": {"a": 4.167}, "sites": [["Dy", "1a", 0, 0, 0], ["Rh", "3c", 0, 0.5, 0.5], ["B", "1b", 0.5, 0.5, 0.5]], "relaxed_in": "r²SCAN", "starting_structure": "a measured one from the Crystallography Open Database"}, "ground_state": {"method": "r²SCAN", "program": "our DFT code", "energy_above_hull_meV_per_atom": 0, "magnetic_order_without_4f_moments": "ferromagnetic", "kind_of_order_is_decided_in_this_method": false}, "notes_on_the_results": {"notes": ["Within 1.5 eV of the Fermi level the density of states, per eV and atom and averaged over about 0.1 eV, is highest (1.93) at −1.40 eV. Within 1.5 eV of the Fermi level it is lowest (0.032) at +0.65 eV.", "The remaining notes are on the crystal's structure and ground state.", "The magnetic order is undecided, since the lowest states are too close to rank with confidence. DFT often gives a metal weak moments, outside its 4f shells, that the real one lacks, so this one's may not be real."]}, "run_times": {"this_property": ["Our DFT code, r²SCAN single point with density of states (5 atoms, 9×9×9 k-mesh, 16×16×16 k-mesh for the density of states, spin-polarised): 16 s on 4 vCPUs (AMD EPYC)."]}}